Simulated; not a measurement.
{"formula": "SrMg2Ag", "space_group": "Cmcm", "property": "optical response and colour of a metal", "method": {"name": "r²SCAN", "program": "dft", "known_error": "In our tests on 21 metals, its reflectance near 633 nm missed the measured one by 4 percentage points in the median, but by 19 to 28 in copper, TiN and AuAl₂, and in an earlier test by 38 in VN."}, "notes": ["The spectrum is that of independent particles, without local fields or spin–orbit coupling. The free electrons' damping isn't calculated, but taken as 0.1 eV. The transitions between bands are smeared by 0.1 eV, and their lifetimes, which would smooth peaks and dips, are left out.", "A reflectance is a flat surface's at normal incidence, and the colour is that of its mirror reflection in daylight. They and ε are means over polarisations. The film is free-standing and has that mean ε, and the sunlight is AM1.5G. The sphere is far smaller than the wavelength, and a value for a range is a mean over photon energy. The dip is the lowest clear local minimum from 390 to 750 nm, and its place is only rough.", "r²SCAN puts the filled d bands of Ag too high, so any transitions from them begin too low, in a true metal by some tenths of an eV.", "The lowest plasmon is taken as the first energy at which ε₁ rises through zero with an ε₂ under 2, or under 5 if that zero is sharp. The strongest peak of energy loss can lie far higher. Over 8 eV ε₁ often grazes zero, so the plasmon can be many eV wide, and another zero could have counted. Its energy hasn't been tested against measurement."], "values": {"unscreened_plasma_energy_of_free_electrons_eV": 4.56, "least_unscreened_plasma_energy_over_polarisations_eV": 3.77, "polarisation_of_plasmon_and_onset": "along a", "lowest_plasmon_eV": 8.65, "interband_onset_eV": null, "reflectance_percent": {"450 nm": 75, "550 nm": 64, "633 nm": 57, "650 nm": 57}, "permittivity_at_633_nm": {"ε1": -5.3, "ε2": 14}, "dip_in_reflectance": {"wavelength_nm": 640, "reflectance_percent": 57}, "interband_ε2": {"0.5 eV": 83, "0.75 eV": 40, "1 eV": 35, "1.25 eV": 19, "1.5 eV": 11, "2 eV": 14, "3 eV": 3.8, "5 eV": 1.5}, "plasmonic_quality_−ε1/ε2_at_633_nm": 0.38, "colour_CIELAB": {"L*": 84, "a*": -2, "b*": -9, "C*": 10}, "sunlight_absorbed_by_an_opaque_piece_percent": 28, "daylight_through_a_10_nm_film_percent": 26, "width_of_hyperbolic_range_eV": 0.0, "absorption_of_a_small_sphere_in_water_um2_per_um3": {"400 to 700 nm": 18, "700 to 1350 nm": 5.9}, "mean_interband_ε2_from_800_to_2500_nm": 33}, "structure": {"cell": {"a": 4.491, "b": 11.345, "c": 8.5}, "sites": [["Sr", "4c", 0, 0.0538, 0.25], ["Mg", "8f", 0, 0.3401, 0.0573], ["Ag", "4c", 0, 0.7712, 0.25]], "relaxed_in": "r²SCAN", "starting_structure": "a calculated one from the Materials Cloud three-dimensional crystals database, as copied in the data set Massive Atomic Diversity"}, "ground_state": {"method": "r²SCAN", "program": "dft", "energy_above_hull_meV_per_atom": 0, "magnetic_order": "none"}, "notes_on_the_results": {"notes": ["The free electrons' plasma energy is 4.56 eV (5.0 along a, 3.8 along b and 4.9 along c). The plasmon is given for light polarised along a, where the crystal conducts best. With the transitions between bands, the lowest plasmon lies at 8.65 eV, where that polarisation's ε₁ rises through zero and ε₂, with the free electrons' part, is 0.69.", "Up to 8 eV, the mean ε₂ of the transitions between bands has local peaks of 16 at 2.2 eV and 2.2 at 5.6 eV. For light polarised along a, the ε₂ of the transitions between bands is already over 1 at 0.3 eV, the lowest energy that is looked at, so no onset is given. A clear window, in which it stays under 1 just above the plasmon, is looked for only where the plasmon lies under 5 eV.", "At 633 nm, by axis, ε is −9.4 + 12i along a, −5.5 + 17i along b and −1.0 + 12i along c. Depending on the polarisation, it reflects 65% along a, 58% along b and 47% along c, a contrast of 18 points.", "Between 0.5 and 5 eV, a small sphere of it in water absorbs with its most prominent peak at 4.11 eV, where its cross-section for each volume is 202 μm² per μm³ and ε is −2.9 + 1.6i. The sphere's plasmon needs ε₁ near −3.5 and a small ε₂."]}, "run_times": {"this_property": ["r²SCAN single point with independent-particle optics (8 atoms, 288 k-points, 70 empty bands): 8.2 min on 4 vCPUs (AMD EPYC)."]}}